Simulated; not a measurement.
{"formula": "BiAl2S4", "space_group": "P4/nnc", "property": "point defect", "of": {"defect": "Cl on S's site"}, "method": {"name": "DD-RSH-CAM supercell at one k-point, with the atoms held where r²SCAN left them after a search in PBEsol, and corrected for its size", "program": "VASP 6.6.1, with our DFT code for the band gap and the permittivities, and pydefect 0.10.1 for the correction", "known_error": "Seventeen donors' levels were 0.19 eV from measured ones on average, but the six deeper than 0.1 eV were 0.4 off and the worst 1.7."}, "notes": ["Charges from +1 to −1 were calculated, in a supercell of 56 atoms whose images lie 10.8 Å apart. There, at one mean-value k-point, away from Γ, VASP relaxed ten defect structures with PBEsol, and then, with r²SCAN, the best at each charge that the defect held. A relaxation stops, often at its first step in the second functional, once it is predicted to gain under 4 meV more in the first or 8 meV in the second, and that gain is counted. One that runs out of steps may have up to 50 meV left. The size correction (after Kumagai and Oba) uses a static permittivity of 7.6 to 15.8 by axis.", "Only the nearest neighbours are listed, so longer bonds may be left out.", "The remaining notes are on the crystal's structure and ground state.", "Without spin–orbit coupling, the gap in r²SCAN of a compound of Pb, Bi or Po can be far wider than the real one, as it is in PbTe and Bi₂Te₃.", "With spin–orbit coupling a gap in r²SCAN is usually too narrow, so it needn't be nearer the real one than the gap without."], "values": {"host_band_gap_eV": 3.82, "stable_charges": [1, -1], "further_charges_may_be_stable": true, "transition_levels": [{"charges": "+1/-1", "above_valence_band_eV": 2.77, "below_conduction_band_eV": 1.05}]}, "structure": {"origin_choice": 2, "cell": {"a": 7.621, "c": 11.944}, "sites": [["Bi", "4e", 0.25, 0.25, 0.1188], ["Al", "4c", 0.25, 0.75, 0.75], ["Al", "4d", 0.25, 0.75, 0], ["S", "16k", 0.0895, 0.5944, 0.6251]], "relaxed_in": "r²SCAN", "starting_structure": "a calculated one from the Materials Project"}, "ground_state": {"method": "r²SCAN", "program": "our DFT code", "energy_above_hull_meV_per_atom": 0, "magnetic_order": "none"}, "notes_on_the_results": {"notes": ["VASP then ran DD-RSH-CAM on three of the defect's structures and on the perfect cell, with the atoms held. Those are the states that were stable in r²SCAN or might become so, and the hybrid hasn't tested any other charge. The valence-band top is the perfect cell's highest level, moved by r²SCAN's step from its k-point to the true top, and the gap of 3.8 eV is DD-RSH-CAM's by our DFT code. These values leave out spin–orbit coupling, which narrows the ground state's gap by 0.96 eV. DD-RSH-CAM's share of exact exchange falls from 100% at short range to 18% at long range, which is the inverse of the crystal's electronic permittivity, and is half way between at 0.4 Å.", "As the Fermi level rises through the gap, the defect's charge goes from +1 to −1. (+1/−1) lies 2.77 eV above the valence-band top and 1.05 eV below the conduction-band bottom. It takes more than one electron at once, but there the charge 0 lies 0.06 eV higher, so near that a negative U isn't shown.", "Counting from the valence-band top, the study from r²SCAN's energies, in HSE06's gap of 3.4 eV, has (+1/−1) at 2.51 eV. That puts (+1/−1) 0.86 eV below HSE06's conduction-band bottom.", "At a charge of +1, it has 2 Al at 2.33 Å, where S had 2 Al at 2.27 Å. At a charge of −1, it has 2 Al at 2.21 to 2.66 Å, where S had 2 Al at 2.27 Å, and lies 1.2 Å off the site."]}, "run_times": {"this_property": ["Our DFT code, r²SCAN DFPT permittivity and Born charges with their ground state (28 atoms, 18 k-points, further k-points of its own for the field's response): 33 s on 16 vCPUs (AMD EPYC).", "Our DFT code, RPA@r²SCAN dielectric matrix at one q-point with its ground state (28 atoms, 1 k-point, 2,894 empty bands, 100 eV screening cutoff): 2.0 min on 16 vCPUs (AMD EPYC).", "Our DFT code, DD-RSH-CAM single point (28 atoms, 18 k-points): 1.7 min on 32 vCPUs (AMD EPYC).", "Our DFT code, DD-RSH-CAM's screened stand-in single point with band energies (28 atoms, 18 k-points, bands at 4 k-points): 2.8 min on 32 vCPUs (AMD EPYC).", "Our DFT code, r²SCAN single point (28 atoms, 18 k-points): 14 s on 4 vCPUs (AMD EPYC).", "Our DFT code, HSE06 single point with band energies (28 atoms, 18 k-points, bands at 4 k-points): 2.2 min on 32 vCPUs (AMD EPYC).", "Our DFT code, r²SCAN single point with band energies (28 atoms, 32 k-points, bands at 4 k-points): 23 s on 4 vCPUs (AMD EPYC).", "Our DFT code, r²SCAN DFPT Γ-point phonons, permittivity and Born charges with their ground state (28 atoms, 18 k-points, further k-points of its own for the field's response): 62 s on 16 vCPUs (AMD EPYC).", "pydefect, finite-size charge corrections, 11 runs: 2 to 3 s each on 4 vCPUs (AMD EPYC), summing to 26 s.", "Its runs, timed or not, include those on the perfect crystal, and the semilocal search for the defect's structures."]}}